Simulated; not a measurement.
{"formula": "Sc2O3", "space_group": "Ia-3", "property": "point defect", "of": {"defect": "Al on Sc's site", "site": ["Sc", "8a", 0, 0, 0]}, "method": {"name": "r²SCAN supercell at one k-point, searched from several starting structures in PBEsol, relaxed in VASP, given its energies by single points in our DFT code, corrected for its size, and set against HSE06's band edges, with VASP's changes of energy in a larger supercell of 160 atoms", "program": "VASP 6.6.1 for the supercells' structures, with our DFT code for their energies, our DFT code for the band edges and the permittivity, and pydefect 0.10.1 for the correction", "known_error": "This sort of defect wasn't checked systematically, but donors' levels deeper than 0.1 eV were 0.4 eV from measured ones on average, and anion vacancies' 0.6 eV, and localised holes were up to 0.8 eV too deep; formation energies were 0.5 eV off for Schottky and Frenkel pairs, nearly all in halides, and a like calculation of neutral oxygen vacancies was 0.8 eV off; those tests had no larger supercell. All those tests but the oxygen vacancies' had VASP's energies for the supercells, and not our DFT code's. The cells weren't relaxed again in our DFT code, which would usually change the energies only slightly. A capture's relaxation and emission peak are more sensitive to that."}, "notes": ["The remaining notes are on the crystal's structure and ground state.", "The gap in r²SCAN is typically 20 to 30% too narrow, by our tests."], "caution": "Some of these results are doubtful; see the notes after them.", "values": {"host_band_gap_eV": 5.7, "stable_charges": [2, 1, 0], "transition_levels": [{"charges": "+2/+1", "above_valence_band_eV": null, "below_conduction_band_eV": null}, {"charges": "+1/0", "above_valence_band_eV": 0.67, "below_conduction_band_eV": 5.02, "kind": "hole localised at the defect"}], "formation_energy_with_fermi_level_at_valence_band_top_eV": {"+2": -0.07, "+1": -0.02, "0": 0.65}, "formation_energy_with_fermi_level_in_mid_gap_eV": 0.65, "growth_for_these_energies": {"favours_the_defect": "most", "chemical_potentials_from_elements_at_0_K_eV": {"Al": -6.63, "Sc": -7.99}, "in_equilibrium_with": ["solid Sc₃AlO₆ from Alexandria"]}, "unpaired_electrons": {"+2": 0, "+1": 1, "0": 0}, "capture_of_a_carrier": {"charge_before": 1, "captures": "electron", "zero_phonon_line_eV": 5.02, "relaxation_energy_eV": 1.14, "mean_phonon_energy_meV": 60, "huang_rhys_factor": 18.8, "classical_barrier_to_nonradiative_capture_eV": 3.33, "emission_peak_if_radiative_eV": 3.89, "emission_width_at_300_K_eV": 0.68}}, "structure": {"cell": {"a": 9.836}, "sites": [["Sc", "8a", 0, 0, 0], ["Sc", "24d", 0.2859, 0, 0.25], ["O", "48e", 0.0955, 0.1415, 0.6312]], "relaxed_in": "r²SCAN", "starting_structure": "a measured one from the Crystallography Open Database"}, "ground_state": {"method": "r²SCAN", "program": "our DFT code", "energy_above_hull_meV_per_atom": 0, "magnetic_order": "none"}, "notes_on_the_results": {"notes": ["Charges from +2 to −2 were calculated, in a supercell of 80 atoms whose images lie 9.8 Å apart. There, at one mean-value k-point, away from Γ, VASP relaxed 40 defect structures with PBEsol, and then, with r²SCAN, the best at each charge that the defect held. A relaxation stops, often at its first step in the second functional, once it is predicted to gain under 4 meV more in the first or 8 meV in the second, and that gain is counted. One that runs out of steps may have up to 50 meV left. The size correction (after Kumagai and Oba) uses a static permittivity of 15.6. Each of two sites of Sc had its own search through the charges. The numbers here are for the site Sc1, on which the defect costs least in r²SCAN, to within 0.1 eV, in mid-gap.", "Aligned by the mean electrostatic potential, HSE06's valence-band top lies 0.68 eV below r²SCAN's, and its conduction-band bottom 0.57 eV above r²SCAN's, whose gap is 4.45 eV with the supercell's settings. Unless it is said below, a deep level stays put while those edges move, so its depth changes by that edge's shift.", "The formation energies and levels are from single points in our DFT code with r²SCAN, at the same k-point, on the structures that VASP relaxed: the perfect cell's and the defect's at charges of +2 and 0, and also as the trapped hole distorts it. The elements' energies are our DFT code's too, as the chemical potentials are. The structures, the spins, the orbitals that decide which states count, the changes in the larger supercell and the relaxation that follows a capture are VASP's. So are r²SCAN's own gap and band edges above, and the energy by which the perfect crystal traps a carrier, which therefore compares only roughly with the energies here. Any other structure's energy is VASP's, plus the two codes' difference at the nearest of those charges.", "With r²SCAN, VASP also relaxed the states that are stable or nearly so in a larger supercell, of 160 atoms whose images lie 13.9 Å apart, and corrected them likewise. That changed their energies by 0.00 eV at +2, −0.02 eV at +1 with the hole trapped and 0.00 eV at 0. The results include those changes, while the structures, the relaxation that follows a capture and any other state's energy are the first cell's. Counting from the valence-band top, the first cell alone gave (+2/+1) unsettled at 0.07 eV; (+1/0) at 0.65 eV.", "The level (+2/+1) isn't settled, since if the localised hole comes out too deep, it comes out too near the valence band. The crossing (+2/0) doesn't depend on that, and lies 0.36 eV above the valence-band top. At the level (+1/0) the hole is localised on a single O (one with 1 Al and 3 Sc neighbours). Its energy is taken from the orbital that it empties, in the distorted cell with that orbital filled, since r²SCAN would spread it out, and moves with the valence-band top from r²SCAN to HSE06.", "At a charge of 0, it has 6 O at 1.98 Å, where Sc had 6 O at 2.12 Å. At a charge of +2, it has 6 O at 1.82 to 2.00 Å, where Sc had 6 O at 2.12 Å, and lies 0.3 Å off the site. At a charge of +1 the defect has the localised hole. 62% of its orbital is on one O, with 20% in all on two more O nearby. The first O's bond to Al, of 1.98 Å, shortens by 0.03 Å, and its 3 bonds to Sc, of 2.10 to 2.16 Å, lengthen by between 0.10 and 0.26 Å. The O moves 0.19 Å relative to those neighbours.", "At a charge of +1 the defect can capture an electron from the conduction-band bottom, which frees 5.02 eV. The atoms then move, by 1.8 amu^½ Å in mass-weighted distance, and give 1.14 eV to phonons, so the emission peaks at 3.89 eV. Of that relaxation, 0.31 eV is the correction for the cell's size, mostly for the ions' polarisation beyond it. The motion and its forces are only those within the cell. By the forces that set off that motion, the phonons' mean energy is 60 meV, and so the Huang–Rhys factor is 19. That makes the band 0.62 eV wide at half its height in the cold, and 0.68 eV at 300 K. The two states' parabolas cross 3.3 eV up, which is the classical barrier to capture without light. Any error in HSE06's gap passes into these energies. Stiff modes rule the phonons' mean energy, so the Huang–Rhys factor is a lower bound. In our tests in GaN, this method's emission peaks were 0.15 to 0.9 eV too low.", "The levels on the other site are only for information, and are from r²SCAN's energies in the first supercell, counted from HSE06's valence-band top. On Sc2 it costs 0.24 eV more in mid-gap, and has (+2/+1) unsettled at 0.62 eV; (+1/0) at 0.94 eV.", "By this method a hole also traps itself in the perfect crystal, by 0.44 eV, so no more than the rest of its depth binds it to the defect.", "These numbers aren't settled, and are only for information. Counted from the valence-band top, the runs put the level (+2/+1) at 0.05 eV.", "O₂ is taken as no richer than at 1000 K and 1 bar, and all else is at 0 K. With the Fermi level less than 0.04 eV above the valence-band top its energy is below zero, so it would form until it had pushed the Fermi level back.", "An electron that might trap itself beside it wasn't sought. This Al has no valence electron left to give once the defect's charge is 0, so at +2 the further holes are on the host's atoms, some of which may have formed a new bond. Only the nearest neighbours are listed, so longer bonds may be left out. An element's sites are numbered in the order in which the structure lists them. HSE06 often makes so wide a gap too narrow, by a few tenths of an eV or, in the widest, by over 2 eV, so levels may lie further from one edge or both than is given, and one just inside the true gap may be missed. The edges' error also passes into the formation energies of charged states, and of those with a shallow or localised carrier.", "The remaining notes are on the crystal's structure and ground state.", "Only estimates put some other structures of this formula higher, so one may still be lower. They rest partly on a stored DFT result in ABINIT's r²SCAN, shifted by a fit to the scale of our DFT code's r²SCAN, and partly on a structure that a learned potential relaxed, and DFT didn't."]}, "run_times": {"this_property": ["Our DFT code, r²SCAN single point, 5 runs: from 9 s (40 atoms, 3×3×3 k-mesh) to 40 s (80 atoms, 1 k-point) on 4 vCPUs, summing to 2.4 min.", "Our DFT code, HSE06 single point with band energies (40 atoms, 3×3×3 k-mesh, bands at 3 k-points): 2.1 min on 16 vCPUs (AMD EPYC).", "Our DFT code, r²SCAN single point with band energies (40 atoms, 4×4×4 k-mesh, bands at 4 k-points): 6 s on 16 vCPUs (AMD EPYC).", "Our DFT code, r²SCAN single point with band energies (40 atoms, 4×4×4 k-mesh, bands at 12 k-points): 34 s on 4 vCPUs (Intel Xeon).", "Our DFT code, r²SCAN DFPT Γ-point phonons, permittivity and Born charges with their ground state (40 atoms, 3×3×3 k-mesh, further k-points of its own for the field's response): 77 s on 16 vCPUs (AMD EPYC).", "pydefect, finite-size charge corrections, 55 runs: 2 to 5 s each on 4 vCPUs, summing to 2.3 min.", "Its runs, timed or not, include those on the perfect crystal, and any on an element, but not those behind its hull of competing phases."]}}